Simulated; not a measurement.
{"material": "amorphous Al₀.₉Si₀.₁O₁.₃₃N₀.₁₅ on GaN", "family": "amorphous insulators on GaN and silicon carbide", "design": {"channel": "GaN", "host": "Al", "guest": "Si", "share": 0.1, "nitrogen": 0.1}, "what": "band alignment of amorphous Al₀.₉Si₀.₁O₁.₃₃N₀.₁₅ on GaN(0001)", "method": "The line-up is the mean of 10 stacks in r²SCAN, and the insulator's edges are the median of 6 vibrating cells in dielectric-dependent PBE0. All were quenched with the learned potential PET-MAD. The channel's edges are HSE06's, with spin–orbit coupling. The code is our DFT code, but for the channel's lattice and spin–orbit shift and the permittivity, which are VASP's. The interfaces are abrupt, with no interlayer. A stack has a gap if r²SCAN gives it over 0.3 eV at its one k-point. The others are averaged in, and the barriers are unsound if they are the majority. VASP is version 6.6.1, in our patched build r9 for the channel, and our patched build r10 for the permittivity. Stacks and cells of the glass are tested by their structures, with limits of our own, and those that fail are left out of the means. A stack fails if no chain of bonds leads through its insulator, if it holds a molecule of N₂, or if it partly crystallised. A cell of the glass fails for either of the last two reasons, and also counts as partly crystallised if neighbouring cations' bond-order vectors q₆ overlap by over 0.5 on average. One with a bond between two anions is also run in r²SCAN on 2×2×2 k-points, and fails unless it has a gap of at least 0.5 eV there. Any that fail several tests are counted under only one. The method's own check against measurements was made without these tests. PET-MAD gives forces in two ways, as the gradient of its energy and by a quicker direct prediction, which needn't agree with it. The glass alone was quenched with the gradient. The stacks, and the glasses in the method's own check against measurements, were quenched with the direct forces. On average, the middles of the stacks' films are 95% as dense as the glass. The optical permittivity is from r²SCAN in VASP.", "check_against_measurements": {"summary": "Barriers for holes were compared with 18 photoemission values from three groups, mostly of simple oxides on GaN. A change of insulator within one group's values was 0.63 eV off, against 1.03 eV for predicting no change, but among the metal oxides alone it was hardly better than predicting no change. Barriers for electrons failed the same check (1.6 eV off, no better than no change), and oxynitrides, the interface's own dipole and the other properties are unchecked.", "properties": {"barrier for holes": {"bar": "missed, with an error in a change of 0.63 eV, where 0.5 was allowed and predicting no change gives 1.03", "least_change_taken_as_resolved": "0.65 eV"}}, "failed": {"barrier for electrons": "an error in a change of 1.63 eV, against a bar of 0.50 and 1.60 for predicting no change"}}, "known_limit": "Against 12 measured cases on GaN and SiC, ten of this method's conduction edges were within about 0.8 eV, as often high as low. MgO's was about 3 eV too low, and that of an oxide of Al and Ti 1.5 eV too high. So a change in the barrier for electrons between insulators was no better than predicting none.", "caveats": ["By our own rule, a cell is partly crystallised if its cations' strongest Bragg peak is over half a perfect crystal's. Glassy ones have 0.15 to 0.4 of it, and some lie between.", "The hybrid's gaps of these glasses can miss those of real films by about 2 eV either way. Silica's is 9.9 eV against a measured 8.9 (Afanas'ev and Stesmans, 2000), and MgO's barriers on GaN are 2.3 eV for holes and 0.1 for electrons, against a measured 1.2 and 2.8 (Supardan and colleagues, 2019)."], "against_photoemission": "This very pair wasn't compared. In the check's Al₂O₃ on GaN, the insulator's conduction edge over the channel's valence edge is 0.13 eV above the median of 3 series of measurements (whose values span 0.8 eV), and the barrier for holes is within 0.1 eV of the median of 2 series of measurements (whose values span 0.8 eV). Nitrogen moves the valence edge, and this design may miss by another amount.", "percent_of_stacks_with_a_gap": 80.0, "channel_gap_ev": 3.154, "values": {"electron_barrier_ev": 2.593, "hole_barrier_ev": 0.879, "insulator_gap_ev": 6.625, "density_g_cm3": 2.936, "optical_permittivity": 2.798}, "standard_errors_of_sampling": {"electron_barrier_ev": 0.175, "hole_barrier_ev": 0.204, "insulator_gap_ev": 0.126, "density_g_cm3": 0.026, "optical_permittivity": 0.022}, "tests_of_the_structures": {"stacks": {"calculated": 10, "passed": 10}, "cells_of_the_glass": {"calculated": 6, "passed": 6}}, "definitions": "The barrier for holes is the channel's valence edge less the insulator's, and that for electrons is the insulator's conduction edge less the channel's. By our own rule, the glass's valence edge passes over one filled level for every 20 anions, which in oxides usually puts it 0.2 to 0.7 eV under the highest, and with nitrogen can put it further. Its conduction edge passes over up to as many empty levels that are spread over fewer than ten atoms.", "run_times": ["r²SCAN and HSE06 on the channel's crystal in our DFT code (4 atoms): 11 s on 16 vCPUs (Intel Xeon).", "melt and quench of the insulator on the channel with PET-MAD, 10 runs (303 atoms): 1,442 to 3,400 s each on 16 vCPUs (AMD EPYC).", "r²SCAN relaxation of the stack in our DFT code, 10 runs (393 atoms): 274 to 1,397 s each on 16 vCPUs (AMD EPYC, Intel Xeon).", "melt, quench and vibrations of the glass with PET-MAD, on its energy's gradient, 6 runs (124 atoms): 4,010 to 4,184 s each on 4 vCPUs (AMD EPYC).", "r²SCAN relaxation of the glass in our DFT code, 6 runs (124 atoms): 104 to 525 s each on 16 vCPUs (AMD EPYC, Intel Xeon).", "levels of the glass in our DFT code, once with HSE06 and twice with dielectric-dependent PBE0, 6 runs (124 atoms): 136 to 225 s each on 16 vCPUs (AMD EPYC, Intel Xeon)."]}